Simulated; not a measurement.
{"formula": "PbMgPuO6", "space_group": "P-31c", "property": "band gap", "method": {"name": "HSE06, without phonons or spin–orbit coupling", "program": "dft", "known_error": "In our tests HSE06 left no gap in two magnets that are measured to have one of about 1 eV or more."}, "notes": ["The calculation keeps the crystal's symmetry, so it could miss a gap that needs orbitals or charges to order, or atoms to pair.", "The remaining notes are on the crystal's structure and ground state.", "A partly filled 5f shell has several states in r²SCAN, and a calculation can end in one that is up to 0.1 eV per atom above the lowest, with another gap and another ranking of the magnetic orders.", "r²SCAN can give a metal moments that are too large, or that the real one lacks, and can choose the wrong order."], "caution": "The crystal's structure or ground state is in some doubt; see the notes after the results.", "values": {"band_gap_eV": 0.0}, "structure": {"cell": {"a": 5.369, "c": 9.644}, "sites": [["Pb", "2b", 0, 0, 0], ["Mg", "2c", "1/3", "2/3", 0.25], ["Pu", "2d", "2/3", "1/3", 0.25], ["O", "12i", 0.012, 0.3617, 0.6374]], "relaxed_in": "r²SCAN", "starting_structure": "a calculated one from the Alexandria database"}, "ground_state": {"method": "r²SCAN", "program": "dft", "energy_above_hull_meV_per_atom": 110, "band_gap_eV": 0.0, "band_gap_with_spin_orbit_eV": 0.0, "magnetic_order": "antiferromagnetic", "kind_of_order_is_decided_in_this_method": false}, "notes_on_the_results": {"notes": ["The remaining notes are on the crystal's structure and ground state.", "The ground state's moments on plutonium are the spins alone, without the orbital moments that spin–orbit coupling brings. The real moments on plutonium, and their order, may be quite different, or they may vanish.", "The magnetic order is undecided, since the lowest states are too close to rank with confidence.", "r²SCAN puts the filled 5f levels of plutonium too high and the empty ones too low, which can close a gap. Such salts are usually insulators, so the real crystal may well have a gap."]}, "run_times": {"this_property": ["HSE06 single point with band energies, 3 runs (36 atoms, 48 k-points, bands at 4 k-points, spin-polarised): 33 min to 3.2 h each on 32 vCPUs (Intel Xeon), summing to 6.0 h.", "PBEsol+U single point, 3 runs (36 atoms, 9 k-points, spin-polarised): 27 to 32 s each on 4 vCPUs (Intel Xeon), summing to 88 s.", "PBEsol+U search for the lowest filling of the orbitals (36 atoms, 9 k-points, spin-polarised, light settings): 15 min on 4 vCPUs (Intel Xeon).", "HSE06 single point (36 atoms, 48 k-points, spin-polarised): 32 min on 16 vCPUs (Intel Xeon).", "Together these used 201 vCPU-hours."]}}